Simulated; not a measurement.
{"formula": "Ba2SrCa7", "space_group": "Cmmm", "property": "Bader charges", "method": {"name": "r²SCAN, with Bader's analysis of the density", "program": "our DFT code", "known_error": "In our tests on over 100 crystals, our DFT code's and VASP's mean charges of an element differed by 0.01 e in the median, and by about 0.3 e at most, in perchlorates, where our DFT code's match a calculation with all the electrons."}, "notes": ["Sites are numbered by element in the order of the structure's list, and are given only where an element's atoms differ by 0.05 e or more.", "A range is over the atoms of one site, which the magnetic order or its distortion makes unlike.", "A Bader charge is not an oxidation state: in a salt it's usually smaller, and in an alloy it also counts how the atoms share the space.", "Our own script averages the atoms' charges, and gives any maximum of the density on a bond between two like atoms of a non-metal or metalloid to those atoms.", "Electrons between the atoms, as in an electride, count as an atom's unless the density has a maximum there."], "caution": "The crystal's structure or ground state is in some doubt; see the notes after the results.", "structure": {"cell": {"a": 7.511, "b": 33.719, "c": 3.926}, "sites": [["Ba", "4i", 0, 0.207, 0], ["Sr", "2c", 0.5, 0, 0.5], ["Ca", "2a", 0, 0, 0], ["Ca", "4j", 0, 0.3183, 0.5], ["Ca", "8p", 0.249, 0.4029, 0]], "relaxed_in": "r²SCAN", "starting_structure": "a calculated one from the Alexandria database"}, "values": {"mean_charges_e": {"Ba": 0.51, "Sr": 0.84, "Ca": -0.19}, "charges_of_unlike_sites_e": {"Ca1": -0.4, "Ca2": {"from": -0.21, "to": -0.15}, "Ca3": {"from": -0.22, "to": -0.06}}, "mean_basin_volumes_Å3": {"Ba": 48.7, "Sr": 34.3, "Ca": 50.8}, "electrons_outside_the_atoms_per_formula_unit": 0.53}, "ground_state": {"method": "r²SCAN", "program": "our DFT code", "energy_above_hull_meV_per_atom": 78, "magnetic_order": "ferromagnetic", "kind_of_order_is_decided_in_this_method": false}, "notes_on_the_results": {"notes": ["The density has maxima away from the nuclei, whose 0.53 electrons per formula unit belong to no atom.", "The remaining notes are on the crystal's structure and ground state.", "DFT often gives a metal weak moments that the real one lacks, so this one's may not be real.", "In its magnetic order, a distortion shifts atoms by up to 0.02 Å, which is averaged out in the structure that is given."]}, "run_times": {"this_property": ["Our DFT code, r²SCAN single point with Bader charges, 2 runs (10 atoms, 180 k-points, spin-polarised): 5.6 to 17 min each on 16 vCPUs (AMD EPYC)."]}}